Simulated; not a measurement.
{"film": "amorphous In–Ga–Zn oxide (In:Ga:Zn = 3:2:1)", "defect": "one H in an oxygen vacancy", "series": "Single H atoms in oxygen vacancies in amorphous In–Ga–Zn oxide (In:Ga:Zn = 3:2:1), from site to site", "method": "Plane-wave PAW DFT in our DFT code, at the one k-point (¼, ¼, ¼) and at the film's own fixed lattice. r²SCAN found the structures, with the middle of a smooth cutoff at 330 eV in the searches and then at 540 eV. HSE06, DD-PBE0 and HISS are single points at those structures, at 510 eV. DD-PBE0 has 1/ε∞ = 0.267 of exact exchange, by the film's calculated ε∞, and HISS is a double range-separated hybrid. An even number of electrons was relaxed without spin, and then tested for a lower magnetic state in r²SCAN, but in the hybrids only at saddles with a narrow gap. \"HSE06, relaxed\" is no single point, but has each structure converged again in HSE06. At each charge DFT relaxed starting structures about the site, and for a full shell that stayed there a learned potential proposed more. The lowest form at the site was taken, which needn't be the lowest in the cell. Where hops were searched, it then settled, step by step, into any lower minimum that it reaches with its electrons kept, either over less than 0.2 eV or, if that minimum is no hop away, by a way no higher than its lowest hop. Values are for the settled form unless they say otherwise. Only forms with the H on metal were searched, and a hydroxyl beside trapped electrons may lie lower. Further electrons count as the defect's if a metal within 4.2 Å of the H has a good share of them, so their trap may be a new bond beside it. Some starts at −1 moved metals or an O by 1 to 3 Å to make room for one, and how fast such a form arises is unknown. The learned potential followed up only the first round of those starts, and only where that gave a new or lower form. A formation energy has the Fermi level at the conduction edge, counts O from ½O₂ and H from ½H₂ at rest, and has Kumagai and Oba's correction for a charge's images. A level (q/q′) is the Fermi level at which those charges tie. Levels are counted from the same method's conduction edge in the perfect cell, with its atoms at rest, so a negative one is in the gap and a positive one in the band. That edge is at Γ, from a 2×2×2 mesh. Electrons that spread over more than a quarter of the atoms are the band's, and give no value. Atoms' shares and charges, lengths and harmonic wavenumbers are r²SCAN's. A free energy adds the ideal gas and three modes for each atom that comes or goes, and no other change in the film's vibrations or edges. To see whether the glass itself had relaxed, each full shell's form was undone, with any missing O put back in the best of up to 25 holes. A form one hop away wasn't, and may include such a gain. It's the end of one of the lowest few hops, and others may end lower. In, Ga and Zn count as bonded to O within 2.65, 2.35 and 2.5 Å, and to H within 2.45, 2.2 and 2.25. A bond to O is broken or made if it passes that by 0.15 Å on both sides. Coordinates are in Å from the O, the vacant site, the H or the middle of two H.", "film's_making": "The film is modelled by 8 cubic, periodic and stoichiometric cells of 174 atoms, with no surface and no hydrogen of their own. A learned potential cooled each from a melt, at 10 K/ps from 1,900 to 700 K, at no pressure. r²SCAN relaxed the cells to zero pressure, though a cube keeps a shear stress of about 1 GPa, and aged them: it put a vacancy (neutral, and +2) or a proton at each O, or a hydride beside each metal atom, relaxed, undid that and relaxed again, and kept any form that was over 0.04 eV lower with no O–O or metal–metal bond. A wider search can still find lower ones. A sputtered or ALD film isn't made so, and its structure may differ.", "known_errors": "At 34 sites r²SCAN's search was repeated with twice the effort and another seed. Of their 60 forms, 49 kept their energy within 0.05 eV. Seven came out lower, by up to 0.4 eV (about 30% of r²SCAN's gap), and four higher, by up to 0.75. Forms in five compositions were relaxed again in cells eight times as large, in r²SCAN at the lower cutoff and with no new search. Some bare vacancies then gave their electrons to the band, and fell by 0.4 to 1.5 eV (30% of r²SCAN's gap or more), so the small cell can hold forms that a film wouldn't. They were all three neutral ones whose filled level lay within 0.3 eV of the conduction edge, three of 13 from there to 0.7, and seven of nine at +1 within 0.6, but none of 13 deeper forms. With electrons kept at the defect, 39 levels moved by 0.05 eV (root mean square; 4% of that gap), and 81 formation energies by 0.06, but 20 others, in which more than five atoms move over 0.5 Å, by 0.18 (15%). At the same structures, 16 r²SCAN levels differed in VASP by 0.04 eV, and 40 formation energies by 0.07 (root mean squares; 3 and 5% of the gap). From each method's conduction edge, 29 levels lay on average 0.57 eV higher in r²SCAN than in the RPA with G₀W₀'s edge, and 0.40 higher in HSE06 (19 and 14% of G₀W₀'s gap). DD-PBE0's and HISS's differed from the RPA's by 2 and 5% of it (root mean squares), though their gaps are 17% wider. Those tests were made before starts that rearrange the film were added at −1. With about twice the starts, that form's energy then stayed within 0.05 eV at 11 of 16 sites, fell at two, by up to 0.7 eV (about half of r²SCAN's gap), and rose at three, by up to 0.5. In cells eight times as large, 20 forms with two electrons trapped beside one H were relaxed again too. Five of the nine whose filled level lay over r²SCAN's conduction edge or within 0.3 eV of it gave them to the band, but none of 11 deeper ones. With their electrons kept, their levels moved by 0.05 eV (root mean square; 3% of r²SCAN's gap). ", "lab_check": "We found no measured thermodynamic level or formation energy of this defect in an amorphous film, so those and their trends with composition are unchecked. In crystalline ZnO, r²SCAN makes H on an O site a shallow donor, as is observed. Five of hydrogen's harmonic wavenumbers in crystalline ZnO and In₂O₃ were 5.3% from measured ones in r²SCAN (root mean square, with the stretches' anharmonicity taken out), which just misses our bar of 5%. This defect's two were 8% low and 5% high. HSE06's gap of amorphous InGaZnO₄ is 21% under measured ones, and DD-PBE0's and HISS's are 8 to 9% over.", "cell": {"atoms": "In36 Ga24 Zn12 O102", "side_Å": 13.07, "film's_density_g/cm³": 6.15}, "site": "cell 7, site 111 (In2Ga), an O that was chosen at random, apart from its cell's others", "that_O_in_the_perfect_film": {"its_metals_(and_how_many_O_each_has)": "Ga at 1.85 Å (5 O), In at 2.08 Å (6 O), In at 2.15 Å (6 O)", "Bader_charge_e": -1.28, "electron's_potential_energy_over_the_mean_at_O_eV": 0.72, "atoms_within_3.5_Å_xyz": "O 0.00 0.00 0.00; Ga 0.08 1.76 -0.55; In 0.18 -1.12 -1.73; In 0.14 0.26 2.12; O -0.32 0.98 -2.42; O 0.99 2.14 1.27; O 1.97 -2.13 -0.43; O 2.31 0.00 1.94; O -2.51 -1.64 0.54; O 0.22 -1.88 2.42; O -1.94 0.87 2.39; O -1.40 2.91 -0.05; O -1.81 -1.34 -2.41; O 1.25 2.91 -1.41"}, "cell's_gap_eV": {"r²SCAN": 1.29, "HSE06": 2.39, "DD-PBE0": 3.25, "HISS": 3.32, "HSE06, relaxed": 2.43}, "calculated_static_permittivity_in_the_correction": 14.0, "charges": [{"charge": "+1", "starting_structures": "28", "hydrogen_is": "H on metal", "hydrogen": [{"nearest_O_Å": 2.438, "its_metals": "Ga at 1.75 Å (4 O), In at 2.16 Å (5 O), In at 2.36 Å (5 O)", "Bader_charge_e": -0.48}], "from_the_chosen_site_Å": 0.11, "film's_change": {"furthest_move": "O by 0.15 Å"}, "atoms_within_3.5_Å_xyz": "H 0.00 0.00 0.00; Ga 0.03 1.69 -0.46; In 0.17 -1.26 -1.75; In 0.11 0.23 2.35; O -0.33 0.85 -2.26; O 0.88 2.02 1.32; O 1.82 -2.14 -0.40; O 2.20 -0.08 1.88; O -2.44 -1.62 0.59; O 0.16 -1.91 2.47; O -1.47 2.78 0.01; O -1.96 0.78 2.46; O -1.84 -1.41 -2.30; O 1.20 2.82 -1.32", "H's_wavenumbers_cm⁻¹": [1204, 987, 606], "formation_energy_eV": {"r²SCAN": 2.74, "HSE06": 2.78, "DD-PBE0": 3.17, "HISS": 3.45, "HSE06, relaxed": 2.82}, "of_which_the_images'_correction_in_r²SCAN_eV": 0.11, "to_add_for_a_free_energy_eV": {"for its O, against 0.2 bar of O₂": {"100 °C": -0.39}, "for its H, against 0.05 bar of H₂": {"100 °C": 0.29, "250 °C": 0.41}, "note": "Those two gases can't be in equilibrium together. In H₂, water sets a far lower potential for O, which wasn't calculated."}}, {"charge": "0", "starting_structures": "4, of which 4 gave electrons to the conduction band", "no_form": "r²SCAN found none here, and the hybrids weren't tried."}, {"charge": "−1", "starting_structures": "66, of which 50 gave electrons to the conduction band", "hydrogen_is": "H on metal", "hydrogen": [{"nearest_O_Å": 2.51, "its_metals": "Ga at 1.62 Å (4 O), In at 2.19 Å (5 O)", "Bader_charge_e": -0.46}], "trapped_electrons": {"of_the_highest_filled_level": "In with 3 O has 29% (and gains 0.81 e), In with 5 O has 11% (and gains 0.27 e)", "closest_of_those_metals": "In–In at 2.93 Å, against 3.71 in the perfect film"}, "from_the_chosen_site_Å": 0.35, "film's_change": {"furthest_move": "O by 1.27 Å", "move_over_0.5_Å": "2 O and 1 In", "bonds_broken": "3 In–O", "bonds_made": "1 In–O"}, "atoms_within_3.5_Å_xyz": "H 0.00 0.00 0.00; Ga 0.18 1.50 -0.59; In 0.38 0.06 2.15; O 1.12 1.91 1.18; O -0.17 0.59 -2.44; O 0.89 -2.40 -0.29; In 0.27 -1.53 -2.06; O -2.18 -1.78 0.33; O -1.72 0.58 2.26; O 2.44 -0.21 1.61; O -1.29 2.64 -0.18; O 0.57 -2.06 2.40; O 1.34 2.62 -1.49", "H's_wavenumbers_cm⁻¹": [1636, 1018, 588], "trapped_electrons'_Kohn–Sham_level_eV": {"r²SCAN": -0.24, "HSE06": -0.77, "DD-PBE0": -1.54, "HISS": -1.26, "HSE06, relaxed": -0.9}, "formation_energy_eV": {"r²SCAN": 4.62, "HSE06": 4.22, "DD-PBE0": 3.87, "HISS": 4.17, "HSE06, relaxed": 4.17}, "of_which_the_images'_correction_in_r²SCAN_eV": 0.06, "to_add_for_a_free_energy_eV": {"for its O, against 0.2 bar of O₂": {"100 °C": -0.39}, "for its H, against 0.05 bar of H₂": {"100 °C": 0.32}, "note": "Those two gases can't be in equilibrium together. In H₂, water sets a far lower potential for O, which wasn't calculated."}}], "level_(+1/−1)_from_the_conduction_edge_eV": {"r²SCAN": 0.94, "HSE06": 0.72, "DD-PBE0": 0.35, "HISS": 0.36, "HSE06, relaxed": 0.68}, "stable_charge_at_the_conduction_edge,_before_any_hop": {"r²SCAN": "+1", "HSE06": "+1", "DD-PBE0": "+1", "HISS": "+1", "HSE06, relaxed": "+1"}, "those_methods_agree_on_it": true, "formation_energy_of_this_site's_vacancy_with_no_H,_before_any_settling_elsewhere,_by_charge_eV": {"+2": {"r²SCAN": 2.28, "HSE06": 2.46, "DD-PBE0": 3.2, "HISS": 3.47, "HSE06, relaxed": 2.48}, "0": {"r²SCAN": 3.89, "HSE06": 3.63, "DD-PBE0": 3.68, "HISS": 4.05}}, "energy_of_filling_it_from_H₂,_for_each_H,_with_electrons_at_the_conduction_edge_eV": {"from charge 0 to +1": {"r²SCAN": -1.15, "HSE06": -0.85, "DD-PBE0": -0.5, "HISS": -0.6}, "from charge +2 to +1": {"r²SCAN": 0.46, "HSE06": 0.33, "DD-PBE0": -0.03, "HISS": -0.02, "HSE06, relaxed": 0.34}}, "notes": ["At charge −1, in r²SCAN, the highest filled level lies over the conduction edge or within 0.3 eV of it, so in a larger cell the band may take its electrons."], "note_on_the_runs": "A run of rough relaxations has up to four, with the time of all and the steps of the longest.", "run_times": ["rough r²SCAN relaxations of a search, in our DFT code, 32 runs (174 atoms): 68 to 1,441 s each on 4 vCPUs (AMD EPYC, Intel Xeon).", "relaxations with a learned potential, and not DFT, 2 runs (174 atoms): 5 to 8 s each on one shared H100.", "r²SCAN relaxation and single point, in our DFT code, 2 runs (174 atoms): 221 to 237 s each on 8 vCPUs (AMD EPYC).", "single points in HSE06, DD-PBE0, HISS, with the search for lower states, in our DFT code, 2 runs (174 atoms): 44 s each on one H100.", "HSE06 relaxation and single point, in our DFT code, 2 runs (174 atoms): 24 to 26 s each on one H100.", "r²SCAN force constants by finite differences, in our DFT code, 3 runs (174 atoms): 224 to 577 s each on 8 vCPUs (AMD EPYC, Intel Xeon).", "the molecule O₂ in each method, in our DFT code (2 atoms): 291 s on 8 vCPUs (AMD EPYC).", "the molecule H₂ in each method, in our DFT code (2 atoms): 179 s on 8 vCPUs (AMD EPYC).", "rough r²SCAN relaxations of a search, in our DFT code (174 atoms): 15 s on one H200.", "r²SCAN relaxation and single point, in our DFT code (174 atoms): 17 s on one H200.", "single points in HSE06, DD-PBE0, HISS, with the search for lower states, in our DFT code (174 atoms): 40 s on one H200.", "HSE06 relaxation and single point, in our DFT code (174 atoms): 29 s on one H200.", "single points in r²SCAN, HSE06, DD-PBE0, HISS, with the search for lower states, in our DFT code (174 atoms): 172 s on one H200.", "single points in HSE06, with the search for lower states, in our DFT code (174 atoms): 41 s on one H200."]}